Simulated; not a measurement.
{"formula": "SmTl", "space_group": "Pm-3m", "property": "surface energy and work function", "of": {"face": "(1 0 0)", "termination": "half a plane of Sm, with Tl at 1.92 Å beneath it as cut"}, "method": {"name": "r²SCAN on a slab", "program": "our DFT code", "known_error": "In our r²SCAN tests, work functions were 0.2 eV too low on average and up to 0.7 (37 faces of 16 crystals), and five elements' mean surface energies within 21% of measurement; compounds' are untested."}, "notes": ["The surface stress is rough: in our test on one face of a metal, it went from 0.8 to 1.9 N/m with the mesh and the thickness.", "The cut leaves half of one plane on each side, and a face that ends in a whole plane can have very different values.", "The cut breaks 27.2 Sm–Tl (3.32 Å) and 13.6 Sm–Sm (3.84 Å) bonds per nm², for the two new faces together.", "The slab is bare and stoichiometric. A learned potential (PET-OMat) chose its cut and starting positions, from which r²SCAN relaxed it. A reconstruction may have been missed, and no other thickness was tried.", "The values leave out spin–orbit coupling.", "The remaining notes are on the crystal's structure and ground state.", "Sm is calculated as trivalent, with its 4f electrons held in the core, so their moment and levels are left out. Its PAW file is pslibrary's, regenerated with an added f projector that was set by agreement with VASP.", "The ground state's values with spin–orbit coupling are our DFT code's without it, plus the changes that VASP finds in r²SCAN, since our DFT code can't add it with our PAW files that hold 4f electrons in the core."], "structure": {"cell": {"a": 3.835}, "sites": [["Sm", "1a", 0, 0, 0], ["Tl", "1b", 0.5, 0.5, 0.5]], "relaxed_in": "r²SCAN", "starting_structure": "a measured one from the Crystallography Open Database", "slab": {"atoms": 16, "thickness_A": 15.3, "surface_cell": {"a": 3.83, "b": 7.67, "gamma": 90.0}}}, "values": {"surface_energy_J_per_m2": 1.18, "work_function_eV": 2.53, "tensile_surface_stress_averaged_over_directions_N_per_m": 0.2, "outer_atoms_move_out_from_slab_middle_A": {"Sm": -0.35}}, "ground_state": {"method": "r²SCAN", "program": "our DFT code", "energy_above_hull_meV_per_atom": 0, "magnetic_order_without_4f_moments": "none"}, "notes_on_the_results": {"notes": ["Another cut of this face gives 1.12 J/m², as the mean of its two sides."]}, "run_times": {"this_property": ["The learned potential PET-OMat, first guess at the structure, which DFT may not use (2 atoms): 10 s on 4 vCPUs (AMD EPYC).", "The learned potential PET-OMat, screening and relaxations of candidate slabs, 3 runs (at most 112 atoms): from 24 s (1 face) to 51 s (8 faces) on 16 vCPUs, summing to 1.7 min.", "Our DFT code, r²SCAN relaxation in a fixed cell, 4 runs (cell with vacuum): from 12 s (12 atoms, 70 k-points, 4 steps) to 79 s (28 atoms, 28 k-points, 5 steps) on 16 vCPUs, summing to 2.1 min.", "Our DFT code, r²SCAN relaxation in a fixed cell (8 atoms, 100 k-points, cell with vacuum, 4 steps): 23 s on 4 vCPUs (AMD EPYC).", "Our DFT code, r²SCAN single point, 3 runs (cell with vacuum): from 9 s (12 atoms, 150 k-points) to 30 s (28 atoms, 60 k-points) on 16 vCPUs (AMD EPYC), summing to 68 s.", "Our DFT code, r²SCAN single point, 7 runs: from 8 s (2 atoms, 3,825 k-points) to 30 s (14 atoms, 100 k-points, cell with vacuum) on 4 vCPUs (AMD EPYC), summing to 2.2 min.", "Together these used 90 vCPU-minutes.", "These runs were for 5 cuts of its faces together."]}}